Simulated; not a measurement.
{"formula": "Y2AlSe", "space_group": "Cmcm", "property": "Bader charges", "method": {"name": "r²SCAN, with Bader's analysis of the density", "program": "our DFT code", "known_error": "In our tests on over 100 crystals, our DFT code's and VASP's mean charges of an element differed by 0.01 e in the median, and by about 0.3 e at most, in perchlorates, where our DFT code's match a calculation with all the electrons."}, "notes": ["Sites are numbered by element in the order of the structure's list, and are given only where an element's atoms differ by 0.05 e or more.", "A Bader charge is not an oxidation state: in a salt it's usually smaller, and in an alloy it also counts how the atoms share the space.", "Our own script averages the atoms' charges, and gives any maximum of the density on a bond between two like atoms of a non-metal or metalloid to those atoms.", "Electrons between the atoms, as in an electride, count as an atom's unless the density has a maximum there."], "values": {"mean_charges_e": {"Y": 1.57, "Al": -1.54, "Se": -1.6}, "charges_of_unlike_sites_e": {"Y1": 1.48, "Y2": 1.67}, "mean_basin_volumes_Å3": {"Y": 17.6, "Al": 30.6, "Se": 32.8}}, "structure": {"cell": {"a": 4.271, "b": 22.517, "c": 4.099}, "sites": [["Y", "4c", 0, 0.0669, 0.25], ["Y", "4c", 0, 0.3213, 0.25], ["Al", "4c", 0, 0.4619, 0.25], ["Se", "4c", 0, 0.1932, 0.25]], "relaxed_in": "r²SCAN", "starting_structure": "a calculated one from the Alexandria database"}, "ground_state": {"method": "r²SCAN", "program": "our DFT code", "energy_above_hull_meV_per_atom": 0, "magnetic_order": "none"}, "run_times": {"this_property": ["Our DFT code, r²SCAN single point with Bader charges (8 atoms, 480 k-points): 30 s on 4 vCPUs (AMD EPYC)."]}}